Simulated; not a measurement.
{"formula": "Y4COS2", "space_group": "P2/m", "property": "band gap", "method": {"name": "HSE06, without phonons or spin–orbit coupling", "program": "dft", "known_error": "In our tests HSE06 closed several narrow gaps, of up to 0.3 eV, and an optical one of 0.75 eV. A zero can also be false where the real crystal has a lower symmetry."}, "notes": ["The calculation keeps the crystal's symmetry, so it could miss a gap that needs orbitals or charges to order, or atoms to pair."], "values": {"band_gap_eV": 0.0}, "structure": {"cell": {"a": 6.327, "b": 3.677, "c": 6.581, "beta": 108.7}, "sites": [["Y", "2m", 0.2538, 0, 0.785], ["Y", "2n", 0.2334, 0.5, 0.2128], ["C", "1a", 0, 0, 0], ["O", "1e", 0.5, 0.5, 0], ["S", "1f", 0, 0.5, 0.5], ["S", "1g", 0.5, 0, 0.5]], "relaxed_in": "r²SCAN", "starting_structure": "a calculated one from the Alexandria database"}, "ground_state": {"method": "r²SCAN", "program": "dft", "energy_above_hull_meV_per_atom": 70, "band_gap_eV": 0.0, "magnetic_order": "none"}, "run_times": {"this_property": ["HSE06 single point with band energies (8 atoms, 96 k-points, bands at 8 k-points): 18 s on 16 vCPUs (AMD EPYC)."]}}